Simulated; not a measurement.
{"formula": "Hf3Au", "space_group": "Pm-3n", "property": "orbital make-up of the electronic states", "method": {"name": "r²SCAN, with Löwdin's projections of the states", "program": "our DFT code", "known_error": "In our tests on 61 crystals, our DFT code and VASP agreed within 0.05 eV on a centre and 1 point on a share nine times in ten, but another choice of orbitals often changes a share by 10 to 60% of itself, and typically moves a centre by 0.1 eV, or by 0.3 for an early metal's d and 0.7 for a metal's p."}, "notes": ["Our DFT code projects the states on free atoms' orbitals, made orthogonal by Löwdin's method, and our own script averages over energy, so counts and shares are approximate.", "A shell's centre is the mean energy of the middle 80% of its filled states, over all its element's atoms, and its marks are the means around their 10% and 90% points. Its count includes its share of the bonds, so a formally empty shell has one too.", "Energies are from the Fermi level, and states are counted down to −12 eV, or −17 for Hf 5d. A shell may have gaps between its marks, so its centre is a mean and needn't be a level. Weight in a distant band can pull a mark far out, and the centre too.", "Densities of states are of both spins, and are converged to about 5%, except beside narrow peaks and in dips. Those at the Fermi level are averaged over about 0.1 eV, so beside a steep edge they take in its tail.", "The rest of the states lies in shells that aren't named, such as most elements' outer s, or in no orbital, as between the atoms. Most metals' empty p shells aren't projected on, so their neighbours' counts and shares take in part of that weight.", "These states are calculated without spin–orbit coupling, which would split Au 5d and Hf 5d."], "structure": {"cell": {"a": 5.44}, "sites": [["Hf", "6c", 0.25, 0, 0.5], ["Au", "2a", 0, 0, 0]], "relaxed_in": "r²SCAN", "starting_structure": "a calculated one from the Open Quantum Materials Database"}, "values": {"filled_shells": {"Hf 5d": {"electrons_per_atom": 3.1, "centre_eV": -1.57, "lower_mark_eV": -5.1, "upper_mark_eV": -0.3}, "Au 5d": {"electrons_per_atom": 9.4, "centre_eV": -5.32, "lower_mark_eV": -5.7, "upper_mark_eV": -4.4}}, "states_at_the_fermi_level_per_eV_per_atom": 0.78, "mean_states_per_eV_per_atom_in_ranges_from_the_fermi_level": {"−1.5 to 0 eV": 1.15, "−0.3 to 0 eV": 1.01, "0 to 0.3 eV": 0.73, "0 to 1.5 eV": 0.84}, "shares_at_the_fermi_level_percent": {"Hf 5d": 84, "Au 5d": 3, "the rest": 13}, "states_at_the_fermi_level_per_eV_per_atom_of_its_element": {"Hf 5d": 0.87, "Au 5d": 0.1}}, "ground_state": {"method": "r²SCAN", "program": "our DFT code", "energy_above_hull_meV_per_atom": 51, "magnetic_order": "none"}, "notes_on_the_results": {"notes": ["Within 1.5 eV of the Fermi level the density of states, per eV and atom and averaged over about 0.1 eV, is highest (1.54) at +1.20 eV. Within 1.5 eV of the Fermi level it is lowest (0.25) at +0.60 eV."]}, "run_times": {"this_property": ["Our DFT code, r²SCAN single point with density of states (8 atoms, 7×7×7 k-mesh, 12×12×12 k-mesh for the density of states): 41 s on 4 vCPUs (Intel Xeon)."]}}